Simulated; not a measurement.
{"formula": "Bi12SiO20", "space_group": "I23", "property": "an insulator's optical gap, which is its quasiparticle gap less the exciton's binding", "method": {"name": "G₀W₀ with the Bethe–Salpeter equation, starting from the crystal as relaxed in r²SCAN", "program": "dft", "as_run": ["Optical gap by G₀W₀ and the Bethe–Salpeter equation, in the DFT code, from r²SCAN's states on its structure from r²SCAN. Spin–orbit coupling, phonons and the ions' screening are left out."], "by_quantity": ["optical gap: G₀W₀ and the Bethe–Salpeter equation, for the lowest exciton, which may be dark or indirect; estimated for the indirect exciton, with the direct one at 3.84 eV"], "in_general": "The lowest singlet exciton's binding energy is taken off G₀W₀'s gap from r²SCAN, which copper can make 1 eV too low. Spin–orbit coupling, phonons and the ions' screening are left out. The result missed 45 measured optical gaps above 3 eV by 0.4 eV on average, against HSE06's 0.8. It was 0.3 eV too high in d⁰ and f⁰ oxides under 5 eV, probably partly because our basis is incomplete, and averaged 0.3 too low above 5 eV. The DFT code calculates the quasiparticle levels and solves the equation. Our own scripts extrapolate both in k-points and basis, subtract the binding from the gap, and use the Wannier–Mott formula for an exciton that is too wide.", "caveats": ["No parameter was fitted to measurement, but r²SCAN is G₀W₀'s usual start here because it came nearest to measured gaps in tests, which may have included this crystal."]}, "notes": ["Optical gap by G₀W₀ and the Bethe–Salpeter equation, in the DFT code, from r²SCAN's states on its structure from r²SCAN. Spin–orbit coupling, phonons and the ions' screening are left out."], "structure": {"cell": {"a": 10.147}, "sites": [["Bi", "24f", 0.0162, 0.1759, 0.3178], ["Si", "2a", 0, 0, 0], ["O", "8c", 0.1972, 0.1972, 0.1972], ["O", "8c", 0.4061, 0.4061, 0.4061], ["O", "24f", 0.0136, 0.3667, 0.7503]], "relaxed_in": "r²SCAN", "starting_structure": "a measured one from the Crystallography Open Database"}, "values": {"optical_gap_by_G₀W₀_and_the_Bethe–Salpeter_equation_in_eV": "3.53 (estimated for the indirect exciton, with the direct one at 3.84 eV)", "energy_of_the_lowest_direct_exciton_by_G₀W₀_and_the_Bethe–Salpeter_equation_in_eV": 3.84, "excess_of_the_least_direct_gap_over_the_band_gap_by_G₀W₀_before_the_exciton_in_eV": 0.31, "binding_energy_of_the_exciton_that_the_optical_gap_counts_in_eV": 0.3, "band_gap_by_G₀W₀_before_the_exciton_in_eV": 3.83, "is_found_to_have_a_dark_or_weak_lowest_exciton_with_no_bright_line_within_0.4_eV_(counted_as_no_if_its_brightness_isn't_calculated)": false}, "notes_on_the_results": {"notes": ["Band gap by G₀W₀: 3.83 eV, indirect, from Γ to H. The least direct gap is 4.14 eV, at a point near k = (0.6, 0, 0). Here k is in the reciprocal axes of the conventional cell.", "On r²SCAN's bands, all moved by one shift, the equation binds the lowest singlet exciton by 0.31 eV below the least direct gap, with an electronic permittivity of 5.10 in the random-phase approximation, after numerical corrections to the 0.33 and 0.31 eV that meshes of 27 and 64 k-points give. On G₀W₀'s own levels, by a run on a coarse mesh, that becomes 0.30 eV.", "The lowest singlet (3 states alike) is bright.", "Optical gap: 3.53 eV, with a numerical error of about 0.10 eV. That is an estimate of the indirect exciton's energy. Only the direct exciton is calculated, which lies at 3.84 eV, and the indirect one is taken to be bound as strongly. Light makes an indirect exciton only with a phonon, so absorption begins weakly.", "Spin–orbit coupling narrows r²SCAN's gap by 0.35 eV, which isn't included."], "on_the_method": {"caveats": ["Optical gap: 3.53 eV, with a numerical error of about 0.10 eV. That is an estimate of the indirect exciton's energy."], "uncertainty_of_the_calculation": {"optical gap": "0.1 eV"}}}, "run_times": {"this_calculation": ["G₀W₀@r²SCAN quasiparticle energies with their ground state, 4 runs (33 atoms): from 53 s (1 k-point, 1,476 bands, 105 eV screening cutoff) to 12 min (16 k-points, 1,338 bands, 100 eV screening cutoff) on 16 vCPUs, summing to 23 min.", "G₀W₀@r²SCAN quasiparticle energies with their ground state (33 atoms, 1 k-point, 1,338 bands, 100 eV screening cutoff): 3.8 min on 4 vCPUs (Intel Xeon).", "G₀W₀@r²SCAN quasiparticle energies with their ground state (33 atoms, 1 k-point, 5,173 bands, 260 eV screening cutoff): 8.5 min on 60 vCPUs (AMD EPYC).", "r²SCAN single point with band energies, 2 runs (33 atoms, 3×3×3 k-mesh): 22 s (bands at 1 k-point) and 26 s (bands at 2 k-points) on 4 vCPUs (Intel Xeon).", "r²SCAN single point with band energies, 3 runs (33 atoms, 5×5×5 k-mesh): from 14 s (bands at 4 k-points) to 84 s (bands at 53 k-points) on 16 vCPUs, summing to 2.0 min.", "r²SCAN DFPT permittivity and Born charges with their ground state (33 atoms, 3×3×3 k-mesh, 4×4×4 k-mesh for the field's response in a reduced basis): 3.2 min on 16 vCPUs (AMD EPYC).", "BSE@r²SCAN singlet and triplet excitons with their ground state and RPA screening, 3 runs (33 atoms, 28 valence and 11 conduction bands, 419 empty bands in the screening, 50 eV screening cutoff): from 88 s (3×3×3 k-mesh) to 4.3 min (4×4×4 k-mesh) on 16 vCPUs (AMD EPYC), summing to 7.9 min.", "BSE@r²SCAN singlet and triplet excitons with their ground state and RPA screening (33 atoms, 3×3×3 k-mesh, 59 valence and 34 conduction bands, 1,369 empty bands in the screening, 110 eV screening cutoff): 5.5 min on 32 vCPUs (AMD EPYC).", "BSE@G₀W₀@r²SCAN singlet exciton with its quasiparticle energies and ground state (33 atoms, 3×3×3 k-mesh, 28 valence and 11 conduction bands, 1,186 empty bands in the screening, 100 eV screening cutoff): 20 min on 16 vCPUs (AMD EPYC).", "r²SCAN+SOC single point with band energies (33 atoms, 3×3×3 k-mesh, with a search for the band edges over many further k-points): 24 min on 16 vCPUs (Intel Xeon).", "Together these used 33 vCPU-hours."]}}